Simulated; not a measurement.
{"guest": "Ga", "face": "MnP-type RhSi(011)", "about": "Ga in place of Si, from the face inwards. That bears on whether it gathers at the face of a growing film of RhSi, or is buried in it. The face was cut from the crystal with a = 5.57, b = 3.11, c = 6.39 Å, with Si outermost.", "method": "Plane-wave PAW DFT in VASP 6.6.1, with its usual datasets at 450 eV. rev-vdW-DF2 made the structures, from the proposals of the learned potential PET-MAD. RPBE, BEEF-vdW and r²SCAN+rVV10 are single points on those, with all lengths scaled to each one's own lattice. The face is an ideal one, in a small cell with no other defect, and energies are electronic unless they say otherwise. The slab is Rh32Si32, 9.8 Å thick with its lowest 20 atoms held, in a cell of 0.79 nm² by 23.6 Å. Its k-mesh is 3×3 for structures and 4×4 shifted for energies, which are extrapolated from a Gaussian smearing of 0.2 eV, and have a dipole correction. The slab's runs have no spin, and each state was tested for a magnet from one start in rev-vdW-DF2. Against rev-vdW-DF2's, lengths are +0.8% in RPBE, +0.5% in BEEF-vdW, -0.5% in r²SCAN+rVV10. The guest is counted from GaH3 less 3/2 H2, in the gas, and the atom that it replaces from solid Si, which needn't be in equilibrium with this compound.", "search": "One Si atom was replaced in each of 4 of its planes. At each site, PET-MAD relaxed 32 starts up to 1.5 Å off the site, and DFT the lowest one or two that stayed within 2.4 Å of it and left the other atoms on theirs. Any structure in which whole planes of the film had slid was set aside, even if lower, since these values are for the unfaulted film. The guest may be lower between the atoms, on top of the face, or where a neighbour has filled the site, none of which is sought here, and nor is any barrier.", "known_errors": ["Our check against measurements, mostly quoted ones, had only lone atoms in pure metals, with no halogen and only two on a lattice site. It added the interstitials' zero-point energies. For the deepest H's energy against the enthalpy of solution in the bulk, in 14 cases (H), rev-vdW-DF2 was off by a mean 0.11 eV (24% of their mean size), and by 21% in the changes between them, which met our mark. The first figure is 42% in RPBE, 52% in BEEF-vdW and 23% in r²SCAN+rVV10. For the face's state against the deepest, beside the enthalpy of segregation, in 15 cases (C, S, Si and H), rev-vdW-DF2 was off by a mean 0.29 eV (23% of their mean size), and by 56% in the changes between them, which missed our mark. The first figure is 25% in RPBE, 25% in BEEF-vdW and 30% in r²SCAN+rVV10. Those on a lattice site were off by 0.70 eV (50%) and 0.75 eV (79%), against measurements that we had marked beforehand as weak.", "In random samples, the differences between a case's states and tops moved by a mean 0.01 eV (1% of their mean size) and at most 0.10 eV, in 174 cases, with two more k-points each way in rev-vdW-DF2. Lone atoms' formation energies then moved by a mean 0.01 eV (1% of their mean size) and at most 0.14 eV, in 171 cases. The Bader charges' grid wasn't tested.", "Our DFT code, a second code with its own datasets, differed on the energies between states and tops by a mean 0.02 eV (1% of their mean size) and at most 0.14 eV, in 122 cases, and in r²SCAN+rVV10 by a mean 0.02 eV (1% of their mean size) and at most 0.15 eV, in 122 cases. It didn't repeat the formation energies.", "On lattice sites, a larger slab moved those differences in rev-vdW-DF2 by a mean 0.11 eV (13% of their mean size) and at most 0.53 eV, in 18 cases, and the formation energies by a mean 0.09 eV (5% of their mean size) and at most 0.59 eV, in 20 cases.", "Between the atoms, a larger slab moved those differences in rev-vdW-DF2 by a mean 0.08 eV (4% of their mean size) and at most 0.37 eV, in 9 cases, and the formation energies by a mean 0.05 eV (4% of their mean size) and at most 0.20 eV, in 9 cases.", "With three times the starts, on the same potential, 1 of 119 states and 1 of 15 tops were new or over 0.05 eV lower."], "sites": [{"site_under_the_outermost_atoms_Å": 0.0, "the_guest_lies": "in the site", "formation_energy_eV": {"rev-vdW-DF2": -1.37, "RPBE": -1.0, "BEEF-vdW": -1.3, "r²SCAN+rVV10": -1.38, "range": "0.38 eV, 30% of their mean size", "signs": "agree"}, "energy_over_that_at_4.2_Å_eV": {"rev-vdW-DF2": -0.58, "RPBE": -0.59, "BEEF-vdW": -0.63, "r²SCAN+rVV10": -0.53, "range": "0.10 eV, 17% of their mean size", "signs": "agree"}, "in_rev-vdW-DF2": {"move_off_the_site_Å": 0.22, "height_over_the_clean_face's_outermost_atoms_Å": 0.22, "nearest_neighbours_Å": {"Rh": [2.48, 2.5, 2.52, 2.53], "Si": [2.62]}, "bader_charge_e": 0.44, "largest_move_of_a_film_atom_Å": 0.1, "it_and_its_neighbours_Å": "Ga 0.00 0.00 0.22; Rh 2.31 0.47 -0.56; Rh -2.34 0.44 -0.56; Rh -0.19 2.28 -0.83; Rh 1.04 -2.06 -0.84; Si -1.32 -1.63 -1.35"}}, {"site_under_the_outermost_atoms_Å": 1.4, "the_guest_lies": "in the site", "formation_energy_eV": {"rev-vdW-DF2": -0.73, "RPBE": -0.35, "BEEF-vdW": -0.61, "r²SCAN+rVV10": -0.76, "range": "0.41 eV, 67% of their mean size", "signs": "agree"}, "energy_over_that_at_4.2_Å_eV": {"rev-vdW-DF2": 0.06, "RPBE": 0.06, "BEEF-vdW": 0.06, "r²SCAN+rVV10": 0.09, "range": "0.03 eV, of values near zero", "signs": "agree"}, "in_rev-vdW-DF2": {"move_off_the_site_Å": 0.05, "height_over_the_clean_face's_outermost_atoms_Å": -1.4, "nearest_neighbours_Å": {"Rh": [2.45, 2.48, 2.52, 2.53, 2.55, 2.58], "Si": [2.56, 2.86]}, "bader_charge_e": 0.47, "largest_move_of_a_film_atom_Å": 0.12, "it_and_its_neighbours_Å": "Ga 0.00 0.00 -1.40; Rh -2.31 -0.45 -0.75; Rh 0.21 -2.27 -0.43; Rh 2.41 -0.33 -0.75; Rh -0.95 2.17 -0.49; Rh 1.16 0.59 -3.59; Si 1.34 1.68 -0.02; Rh -1.04 -1.29 -3.38; Si 0.16 2.62 -2.55"}}, {"site_under_the_outermost_atoms_Å": 2.6, "the_guest_lies": "in the site", "formation_energy_eV": {"rev-vdW-DF2": -0.79, "RPBE": -0.45, "BEEF-vdW": -0.7, "r²SCAN+rVV10": -0.84, "range": "0.39 eV, 56% of their mean size", "signs": "agree"}, "energy_over_that_at_4.2_Å_eV": {"rev-vdW-DF2": -0.01, "RPBE": -0.03, "BEEF-vdW": -0.03, "r²SCAN+rVV10": 0.0, "range": "0.03 eV, of values near zero", "signs": "too near zero to tell"}, "in_rev-vdW-DF2": {"move_off_the_site_Å": 0.09, "height_over_the_clean_face's_outermost_atoms_Å": -2.48, "nearest_neighbours_Å": {"Rh": [2.47, 2.51, 2.52, 2.53, 2.56, 2.58], "Si": [2.71, 2.84, 2.97]}, "bader_charge_e": 0.58, "largest_move_of_a_film_atom_Å": 0.21, "it_and_its_neighbours_Å": "Ga 0.00 0.00 -2.48; Rh 0.29 1.16 -0.31; Rh 0.13 -2.37 -3.30; Rh -0.96 2.15 -3.38; Rh -0.98 -1.37 -0.59; Rh -2.26 -0.42 -3.60; Rh 2.31 -0.48 -3.53; Si 1.30 1.62 -4.21; Si 2.52 0.73 -1.37; Si 1.28 -0.97 0.03"}}, {"site_under_the_outermost_atoms_Å": 4.2, "the_guest_lies": "in the site", "formation_energy_eV": {"rev-vdW-DF2": -0.78, "RPBE": -0.41, "BEEF-vdW": -0.67, "r²SCAN+rVV10": -0.85, "range": "0.44 eV, 65% of their mean size", "signs": "agree"}, "in_rev-vdW-DF2": {"move_off_the_site_Å": 0.05, "height_over_the_clean_face's_outermost_atoms_Å": -4.23, "nearest_neighbours_Å": {"Rh": [2.46, 2.5, 2.51, 2.52, 2.52, 2.55], "Si": [2.68, 2.7]}, "bader_charge_e": 0.52, "largest_move_of_a_film_atom_Å": 0.09, "it_and_its_neighbours_Å": "Ga 0.00 0.00 -4.23; Rh -0.11 2.35 -3.50; Rh 0.98 -2.19 -3.52; Rh -0.09 -1.36 -6.34; Rh -2.29 0.44 -3.29; Rh 2.31 0.38 -3.28; Rh 1.20 1.22 -6.12; Si -1.27 -1.69 -2.58; Si -2.31 -0.87 -5.33"}}], "run_times": ["rev-vdW-DF2 single points on a crystal at several volumes in VASP, 2 runs (2 to 8 atoms): 395 to 872 s each on 16 vCPUs (AMD EPYC).", "RPBE single points on a crystal at several volumes in VASP, 2 runs (2 to 8 atoms): 23 to 295 s each on 16 vCPUs (AMD EPYC).", "BEEF-vdW single points on a crystal at several volumes in VASP, 2 runs (2 to 8 atoms): 395 to 846 s each on 16 vCPUs (AMD EPYC).", "r²SCAN+rVV10 single points on a crystal at several volumes in VASP, 2 runs (2 to 8 atoms): 367 to 819 s each on 16 vCPUs (AMD EPYC).", "a search with the learned potential PET-MAD, 5 runs (64 atoms): 43 to 57 s each on 16 vCPUs (AMD EPYC).", "rev-vdW-DF2 relaxation of a slab in VASP, with the learned potential PET-MAD choosing the steps, 6 runs (64 atoms): 979 to 1,355 s each on 16 vCPUs (AMD EPYC, Intel Xeon).", "rev-vdW-DF2 single point on a slab in VASP, with Bader's charges by critic2, 5 runs (64 atoms): 483 to 798 s each on 16 vCPUs (AMD EPYC, Intel Xeon).", "RPBE, BEEF-vdW and r²SCAN+rVV10 single points on a slab in VASP, 5 runs (64 atoms): 2,181 to 4,976 s each on 16 vCPUs (AMD EPYC, Intel Xeon).", "rev-vdW-DF2 test for spin in VASP, 5 runs (64 atoms): 1,613 to 5,202 s each on 16 vCPUs (AMD EPYC, Intel Xeon).", "rev-vdW-DF2 relaxation of a molecule, and its single points in four functionals, in VASP, 2 runs (2 to 4 atoms): 132 to 321 s each on 16 vCPUs (AMD EPYC)."]}